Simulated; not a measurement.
{"formula": "NaMnGe2O6", "space_group": "C2/c", "property": "magnetic ground state among collinear orders", "method": {"name": "r²SCAN+U (U = 1.7 eV on Mn)", "program": "dft", "known_error": "On oxides and halides with a U in our tests, it told rightly whether a magnet has a net moment or is an antiferromagnet in 158 of 184, missed measured ordered moments by 0.3 μB on average, and gave an order to 10 of 11 that really have none. Its competing phases and elements may have used one too. Put on one zero, their energies agreed within 0.13 meV per atom in nine of ten, but about one magnetic run in fifty ended in another state."}, "notes": ["The moments are spins alone, and a site's is that within a sphere whose radius is about 0.4 of its atom's shortest bond.", "In our tests on oxides, the gap in r²SCAN with a U missed measured ones by 0.5 eV on average, and was about as often too wide as too narrow."], "caution": "Some of these results are doubtful; see the notes after them.", "structure": {"cell": {"a": 9.854, "b": 8.716, "c": 5.597, "beta": 104.77}, "sites": [["Na", "4e", 0, 0.1967, 0.25], ["Mn", "4e", 0, 0.588, 0.25], ["Ge", "8f", 0.2083, 0.0932, 0.7564], ["O", "8f", 0.1092, 0.419, 0.1535], ["O", "8f", 0.1353, 0.0148, 0.9856], ["O", "8f", 0.1379, 0.2743, 0.6847]], "relaxed_in": "r²SCAN+U (U = 1.7 eV on Mn)", "starting_structure": "a calculated one from the Materials Project"}, "values": {"magnetic_order": "ferromagnetic", "kind_of_order_is_decided_in_this_method": true, "net_moment_μB_per_formula_unit": 4.0, "magnetisation_T": 0.4, "site_moments_μB": {"Mn": 3.36}, "list_of_orders": [{"order": "parallel spins", "energy_meV_per_magnetic_atom": 0}, {"order": "spins opposed in none of the Mn–Mn pairs at 3.19 Å and half at 5.75 Å", "energy_meV_per_magnetic_atom": 2.4}, {"order": "spins opposed in half of the Mn–Mn pairs at 3.19 Å and half at 5.75 Å", "energy_meV_per_magnetic_atom": 3.3}, {"order": "spins opposed in half of the Mn–Mn pairs at 3.19 Å and none at 5.75 Å", "energy_meV_per_magnetic_atom": 4.5}, {"order": "spins opposed in all of the Mn–Mn pairs at 3.19 Å and all at 5.75 Å", "energy_meV_per_magnetic_atom": 6.8}]}, "measured": ["The measured magnetic order is antiferromagnetic, by neutron diffraction, on a powder, at low temperature (Cheng et al., Journal of the American Chemical Society, 2013).", "A real order can be non-collinear, or repeat over a longer distance than any of the few arrangements that are calculated.", "Measured: ordered moment 1.92 μB (for Mn, 3 K, neutron powder diffraction)."], "ground_state": {"method": "r²SCAN+U", "program": "dft", "energy_above_hull_meV_per_atom": 3}, "notes_on_the_results": {"notes": ["By their coarse meshes of k-points, the list's energies can be several meV off.", "This is the lowest state found from ten collinear starts. The list's distances and energies, per Mn, are from rougher runs with fewer k-points, on the structure relaxed from parallel spins. With the full k-points, and relaxed only where that promised a gain, the best other state lies 2.4 meV per Mn higher. The list leaves out further states, from +5.1 up.", "The electrons with a U may settle in several states, and this is the lowest that a search found in this cell."]}}